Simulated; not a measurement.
{"formula": "LaPtAu11", "space_group": "C2/m", "property": "Bader charges", "method": {"name": "r²SCAN, with Bader's analysis of the density", "program": "our DFT code", "known_error": "In our tests on over 100 crystals, our DFT code's and VASP's mean charges of an element differed by 0.01 e in the median, and by about 0.3 e at most, in perchlorates, where our DFT code's match a calculation with all the electrons."}, "notes": ["Sites are numbered by element in the order of the structure's list, and are given only where an element's atoms differ by 0.05 e or more.", "A Bader charge is not an oxidation state: in a salt it's usually smaller, and in an alloy it also counts how the atoms share the space.", "Our own script averages the atoms' charges, and gives any maximum of the density on a bond between two like atoms of a non-metal or metalloid to those atoms.", "Electrons between the atoms, as in an electride, count as an atom's unless the density has a maximum there.", "The values leave out spin–orbit coupling."], "structure": {"cell": {"a": 5.625, "b": 13.503, "c": 7.061, "beta": 111.8}, "sites": [["La", "2a", 0, 0, 0], ["Pt", "2c", 0, 0, 0.5], ["Au", "2d", 0, 0.5, 0.5], ["Au", "4e", 0.25, 0.25, 0], ["Au", "8j", 0.1085, 0.3928, 0.2155], ["Au", "8j", 0.1593, 0.1711, 0.3498]], "relaxed_in": "r²SCAN", "starting_structure": "a calculated one from the Alexandria database"}, "values": {"mean_charges_e": {"La": 1.86, "Pt": -0.25, "Au": -0.15}, "charges_of_unlike_sites_e": {"Au1": -0.11, "Au2": -0.12, "Au3": -0.18, "Au4": -0.14}, "mean_basin_volumes_Å3": {"La": 21.1, "Pt": 17.7, "Au": 19.1}}, "ground_state": {"method": "r²SCAN", "program": "our DFT code", "energy_above_hull_meV_per_atom": 32, "magnetic_order": "none"}, "run_times": {"this_property": ["Our DFT code, r²SCAN single point with Bader charges (13 atoms, 420 k-points): 45 s on 16 vCPUs (Intel Xeon)."]}}